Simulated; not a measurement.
{"formula": "BaTiF6", "space_group": "R-3m", "property": "lattice thermal conductivity", "of": {"temperature_K": 300}, "method": {"name": "harmonic phonons by finite displacements in r²SCAN", "program": "Our DFT code for the forces and phonopy 4.13 for the interpolation, with our own scripts for the force constants and sums", "known_error": "In our tests of r²SCAN, 11 of 136 crystals with a measured structure had an imaginary mode, and in 7 crystals whose lowest mode was at 20i to 73i cm⁻¹, VASP's lay within 9 cm⁻¹ of it."}, "notes": ["The remaining notes are on the crystal's structure and ground state.", "The gap of a halide in r²SCAN is typically 25 to 35% too narrow, by our tests."], "caution": "Some of these results are doubtful; see the notes after them.", "values": {"conductivity_W_per_m_K": null}, "structure": {"cell": {"a": 7.408, "c": 7.224}, "sites": [["Ba", "3a", 0, 0, 0], ["Ti", "3b", 0, 0, 0.5], ["F", "18h", 0.1163, 0.8837, 0.6562]], "relaxed_in": "r²SCAN", "starting_structure": "a calculated one from the Materials Project"}, "ground_state": {"method": "r²SCAN", "program": "our DFT code", "energy_above_hull_meV_per_atom": 0, "magnetic_order": "none"}, "notes_on_the_results": {"notes": ["No conductivity was calculated, since the Boltzmann equation needs every phonon to be real.", "There are imaginary modes at 1 of the 8 wavevectors that were calculated. The lowest calculated mode is 37i cm⁻¹ at Γ. It has 100% of its kinetic energy on F, and moves the atoms mostly perpendicular to c. F moves furthest. So the crystal would distort at 0 K, unless zero-point motion prevents it. Heat can make such a structure stable, which harmonic phonons can't show."]}, "run_times": {"this_property": ["Our DFT code, r²SCAN single point, 28 runs: from 6 s (8 atoms, 128 k-points) to 24 s (16 atoms, 4×4×4 k-mesh) on 4 vCPUs (AMD EPYC), summing to 8.0 min.", "Our DFT code, r²SCAN single point, 27 runs (32 atoms, 32 k-points): 13 to 23 s each on 16 vCPUs (AMD EPYC), summing to 7.1 min.", "Our DFT code, r²SCAN DFPT permittivity and Born charges with their ground state (8 atoms, 100 k-points, further k-points of its own for the field's response): 10 s on 4 vCPUs (AMD EPYC).", "phonopy, phonon spectrum and thermal properties from given force constants (8 atoms): 2 s on 4 vCPUs (AMD EPYC).", "phonopy, phonon density of states from given force constants (8 atoms): 2 s on 4 vCPUs (AMD EPYC).", "Together these used 2.5 vCPU-hours."]}}